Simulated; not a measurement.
{"formula": "Tl2CeAs2O6", "space_group": "C2/m", "property": "spin–orbit splittings at the band edges", "method": {"name": "r²SCAN with spin–orbit coupling", "program": "dft", "known_error": "In our tests on 11 semiconductors with no atom heavier than tellurium, r²SCAN's split-off energies were typically 5% under the measured ones (in Carrier and Wei, arXiv:cond-mat/0403409), while its gaps are usually too narrow, and its spin splittings have had only one test against measurement (Sakano et al., arXiv:1205.3005)."}, "notes": ["The bands, and so the gap, were made self-consistent with spin–orbit coupling, with no atom moved.", "The crystal has an inversion, which with time reversal keeps every level twofold, so no band's spins are split.", "Coordinates of k are in the reciprocal axes of the conventional cell."], "caution": "The crystal's structure or ground state is in some doubt; see the notes after the results.", "structure": {"cell": {"a": 9.371, "b": 5.969, "c": 7.155, "beta": 108.8}, "sites": [["Tl", "4i", 0.2237, 0, 0.6518], ["Ce", "2a", 0, 0, 0], ["As", "4i", 0.4052, 0, 0.262], ["O", "4i", 0.2495, 0, 0.0448], ["O", "8j", -0.0162, 0.275, 0.7766]], "relaxed_in": "r²SCAN+rVV10", "starting_structure": "a calculated one from the Alexandria database"}, "values": {"r²SCAN_gap_without_the_coupling_eV": 0.89, "r²SCAN_gap_with_the_coupling_eV": 0.8, "valence_top_at": "zone-boundary point k = (1, 0, 0)", "conduction_bottom_at": "zone-boundary point k = (0, 0, 0.5)", "valence_spin_splitting_meV": 0, "valence_spin_splitting_coefficient_α_eV_Å": 0, "conduction_spin_splitting_meV": 0, "conduction_spin_splitting_coefficient_α_eV_Å": 0}, "ground_state": {"method": "r²SCAN+rVV10", "program": "dft", "energy_above_hull_meV_per_atom": 51, "magnetic_order": "none"}, "notes_on_the_results": {"notes": ["Without the coupling, neither edge is a threefold level that lies clear of the other bands, so no split-off energy is given.", "The remaining notes are on the crystal's structure and ground state.", "The crystal's relaxation moved far from the starting structure.", "At its size, the gap in r²SCAN+rVV10 is typically 20 to 40% too narrow, by our tests, and can be under half the real one."]}, "run_times": {"this_property": ["r²SCAN single point, 2 runs (11 atoms): 9 s (48 k-points) and 40 s (192 k-points) on 4 vCPUs (Intel Xeon).", "r²SCAN single point with band energies (11 atoms, 144 k-points, bands at 164 k-points): 12 s on 16 vCPUs (Intel Xeon).", "r²SCAN single point with band energies (11 atoms, 144 k-points, bands at 15 k-points): 32 s on 4 vCPUs (Intel Xeon).", "r²SCAN+SOC single point with band energies (11 atoms, 72 k-points, with a search for the band edges over many further k-points): 17 s on 16 vCPUs (Intel Xeon).", "Together these used 13 vCPU-minutes."]}}